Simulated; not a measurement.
{"formula": "HfFeRhSn", "space_group": "F-43m", "property": "Bader charges", "method": {"name": "r²SCAN, with Bader's analysis of the density", "program": "our DFT code", "known_error": "In our tests on over 100 crystals, our DFT code's and VASP's mean charges of an element differed by 0.01 e in the median, and by about 0.3 e at most, in perchlorates, where our DFT code's match a calculation with all the electrons."}, "notes": ["A Bader charge is not an oxidation state: in a salt it's usually smaller, and in an alloy it also counts how the atoms share the space.", "Our own script averages the atoms' charges, and gives any maximum of the density on a bond between two like atoms of a non-metal or metalloid to those atoms.", "Electrons between the atoms, as in an electride, count as an atom's unless the density has a maximum there.", "The values leave out spin–orbit coupling.", "The remaining notes are on the crystal's structure and ground state.", "r²SCAN puts the magnetic metals Cr, Fe and Co too low in energy beside many of their compounds, so one that has been made can seem unstable, most of all where that element is among its competing phases.", "r²SCAN can give a metal moments that are too large, or that the real one lacks, and can choose the wrong order."], "caution": "The crystal's structure or ground state is in some doubt; see the notes after the results.", "values": {"mean_charges_e": {"Hf": 1.53, "Fe": -0.31, "Rh": -1.27, "Sn": 0.04}, "mean_basin_volumes_Å3": {"Hf": 13.2, "Fe": 14.1, "Rh": 19.3, "Sn": 18.1}}, "structure": {"cell": {"a": 6.376}, "sites": [["Hf", "4a", 0, 0, 0], ["Fe", "4c", 0.25, 0.25, 0.25], ["Rh", "4d", 0.75, 0.75, 0.75], ["Sn", "4b", 0.5, 0.5, 0.5]], "relaxed_in": "r²SCAN", "starting_structure": "a calculated one from the Open Quantum Materials Database"}, "ground_state": {"method": "r²SCAN", "program": "our DFT code", "energy_above_hull_meV_per_atom": 76, "magnetic_order": "antiferromagnetic"}, "notes_on_the_results": {"notes": ["The remaining notes are on the crystal's structure and ground state.", "In its magnetic order, a distortion strains the crystal by up to 0.2%, which is averaged out in the structure that is given."]}, "run_times": {"this_property": ["Our DFT code, r²SCAN single point with Bader charges (8 atoms, 640 k-points, spin-polarised): 73 s on 4 vCPUs (AMD EPYC)."]}}